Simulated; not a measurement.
{"formula": "Rb2BaCdP2", "space_group": "Pmc2_1", "property": "refractive index and optical absorption", "method": {"name": "r²SCAN+rVV10 by independent particles, moved to HSE06's gap, without excitons, local fields, phonons or spin–orbit coupling", "program": "dft", "known_error": "In our tests on 54 crystals with direct gaps over 1.2 eV, it missed the refractive index measured below the gap by 3% on average, while Abbe numbers were about a quarter too high, and absorption near the edge was often only half the measured."}, "caution": "The crystal's structure or ground state is in some doubt; see the notes after the results.", "structure": {"cell": {"a": 4.591, "b": 9.344, "c": 8.684}, "sites": [["Rb", "2a", 0, 0.1714, 0], ["Rb", "2b", 0.5, 0.0768, 0.3179], ["Ba", "2a", 0, 0.4599, 0.3725], ["Cd", "2b", 0.5, 0.3173, 0.6543], ["P", "2a", 0, 0.1794, 0.6155], ["P", "2b", 0.5, 0.4052, 0.1035]], "relaxed_in": "r²SCAN+rVV10", "starting_structure": "a calculated one from the Alexandria database"}, "values": {"refractive_index_at_long_wavelengths": 2.77, "electronic_permittivity": 7.66, "refractive_index_at_589_nm": 3.49, "refractive_index_at_589_nm_by_polarisation": {"along a": 3.69, "along b": 3.14, "along c": 3.62}, "birefringence_at_long_wavelengths": 0.129, "birefringence_at_589_nm": 0.545, "abbe_number": null, "onset_of_direct_absorption_at_1_per_μm_eV": 1.11, "onset_above_band_gap_eV": 0.36, "onset_of_direct_absorption_at_10_per_μm_eV": 2.11, "direct_absorption_at_589_nm_per_μm": 9.8, "efficiency_of_an_ideal_solar_cell_0.5_μm_thick_by_direct_absorption_percent": 18.6}, "ground_state": {"method": "r²SCAN+rVV10", "program": "dft", "energy_above_hull_meV_per_atom": 16, "magnetic_order": "none"}, "notes_on_the_results": {"notes": ["Every transition is moved up by 0.34 eV, which makes the least direct gap 0.80 eV, as in HSE06. The band gap in HSE06 is 0.75 eV, and without phonons nothing is absorbed between the two.", "The transition across r²SCAN+rVV10's least direct gap, at Γ, is weak: its Kane energy 2|p|²/m is 0.27 eV, as a mean over polarisations (0.81 along a, 0.00 along b and 0.00 along c). The first transition at that point whose mean Kane energy is 1 eV or more lies 0.57 eV higher.", "Direct absorption that is under 1 per μm, but can still matter in a thick piece, begins at the least direct gap of 0.80 eV.", "Some polarisation reaches 1 per μm at 1.02 eV, and at 1.53 eV all of them do, a spread of 0.51 eV. By axis, it is first reached at 1.53 eV along a, 1.38 eV along b and 1.02 eV along c.", "Up to 8 eV, the mean ε₂, smoothed by 0.1 eV, has a peak of 8.6 at 3.6 eV.", "Light of 589 nm lies above the direct gap, so the index there is the real part of a complex one, which we haven't tested and which can change fast with the wavelength. The mean index doesn't rise from 656 nm to 486, where it is 3.29 and 3.04, so it has no Abbe number.", "Sunlight (AM1.5G) offers 57.7 mA/cm² above the band gap of 0.75 eV, of which a film 500 nm thick on a mirror, with no reflection at its front, absorbs 43.6. With only the radiative loss of a perfect absorber with that gap, a film's efficiency would be 18.6%.", "The onsets share the error of HSE06's gap. In our tests on 27 semiconductors to which it gave under 1 eV, HSE06 missed the measured gap by 0.2 eV on average.", "The remaining notes are on the crystal's structure and ground state.", "In r²SCAN+rVV10, a gap as narrow as this crystal's is often half the real one, or less."]}, "run_times": {"this_property": ["HSE06 single point with band energies (12 atoms, 54 k-points, bands at 4 k-points): 33 s on 16 vCPUs (Intel Xeon).", "r²SCAN+rVV10 single point with independent-particle optics (12 atoms, 90 k-points, 45-point k-mesh for the optics, 134 bands, k·p interpolation between the k-points): 63 s on 4 vCPUs (Intel Xeon).", "r²SCAN+rVV10 single point with independent-particle optics (12 atoms, 90 k-points, 1 k-point for the optics, 27 empty bands): 49 s on 4 vCPUs (Intel Xeon).", "Together these used 16 vCPU-minutes."]}}